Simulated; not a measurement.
{"formula": "ZnCoGeO4", "space_group": "P4_122", "property": "magnetic ground state among collinear orders", "method": {"name": "r²SCAN+U (U = 2.3 eV on Co)", "program": "dft", "known_error": "On oxides and halides with a U in our tests, it told rightly whether a magnet has a net moment or is an antiferromagnet in 158 of 184, missed measured ordered moments by 0.3 μB on average, and gave an order to 10 of 11 that really have none. Its competing phases and elements may have used any of our builds. Put on one zero, their energies agreed within 0.13 meV per atom in nine of ten, but about one magnetic run in fifty ended in another state."}, "notes": ["The moments are spins alone, and a site's is that within a sphere whose radius is about 0.4 of its atom's shortest bond.", "A label such as O1 counts that element's sites, in the structure's order.", "In our tests on oxides, the gap in r²SCAN with a U missed measured ones by 0.5 eV on average, and was about as often too wide as too narrow."], "caution": "Some of these results are doubtful; see the notes after them.", "values": {"magnetic_order": "antiferromagnetic", "kind_of_order_is_decided_in_this_method": true, "net_moment_μB_per_formula_unit": 0.0, "site_moments_μB": {"Co": [2.52, -2.52], "O1": [0.04, -0.04], "O2": [0.03, -0.03]}, "list_of_orders": [{"order": "the ground state's order (spins opposed in 3/4 of the Co–Co pairs at 3.63 Å, half at 5.90 Å and half at 5.96 Å)", "energy_meV_per_magnetic_atom": -8.5}, {"order": "spins opposed in half of the Co–Co pairs at 3.63 Å, half at 5.90 Å and all at 5.96 Å", "energy_meV_per_magnetic_atom": -7.0}, {"order": "spins opposed in all of the Co–Co pairs at 3.63 Å, none at 5.90 Å and none at 5.96 Å", "energy_meV_per_magnetic_atom": -6.9}, {"order": "spins opposed in half of the Co–Co pairs at 3.63 Å, all at 5.90 Å and none at 5.96 Å", "energy_meV_per_magnetic_atom": -6.8}, {"order": "parallel spins", "energy_meV_per_magnetic_atom": 0}]}, "structure": {"cell": {"a": 5.956, "c": 8.266}, "sites": [["Zn", "4a", 0, 0.2438, 0], ["Co", "4c", 0.2507, 0.2507, 0.375], ["Ge", "4b", 0.5, 0.2487, 0], ["O", "8d", 0.0348, 0.2712, 0.7468], ["O", "8d", 0.2711, 0.4812, 0.9803]], "relaxed_in": "r²SCAN+U (U = 2.3 eV on Co)", "starting_structure": "a calculated one from the Open Quantum Materials Database"}, "ground_state": {"method": "r²SCAN+U", "program": "dft", "energy_above_hull_meV_per_atom": 30}, "notes_on_the_results": {"notes": ["By their coarse meshes of k-points, the list's energies can be several meV off.", "The crystal lies 30 meV per atom above another structure of this formula, one from OQMD in space group P4_122 too but with its atoms arranged differently.", "Spins are opposed in 3/4 of the Co–Co pairs at 3.63 Å. The spins form (210) layers 1.3 Å apart, two up and two down.", "This is the lowest state found from 12 collinear starts. The list's distances and energies, per Co, are from rougher runs with fewer k-points, on the structure relaxed from parallel spins. With the full k-points, and relaxed only where that promised a gain, this state lies 8.4 meV per Co below parallel spins. Relaxing this order promised next to no gain, so its structure is the one to which the parallel start relaxed. The list leaves out further states, from −5.3 up.", "The electrons with a U may settle in several states, and this is the lowest that a search found in this cell."]}}